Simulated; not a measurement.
{"fragment": "RhOCp", "formula": "RhC5H5O", "abbreviations": {"Cp": "cyclopentadienyl, C5H5"}, "face": "Rh(211)", "about": "Part of a network of reactions for the thermal atomic layer deposition of Rh on itself. The slab was cut from the crystal at rev-vdW-DF2's lattice (a = 3.811 Å), and is 8.4 Å thick, with its lowest 50% of atoms held. It has (111) terraces three atoms wide, between (100) steps. In rev-vdW-DF2's tests of this slab with Cl, CO and an adatom, a finer k-mesh than the energies' moved an energy of adsorption by up to 0.02 eV (1.3%), a wider cell (where the site was the same) by 0.006 eV (0.4%), and more held layers by 0.03 eV (1.7%), where the percentages are of those energies' mean size. The clean slab has no moment in rev-vdW-DF2, but r²SCAN+rVV10 has a magnetic state that is 2 meV an atom lower, which isn't used.", "method": "Plane-wave PAW DFT. rev-vdW-DF2 made the structures and vibrations, from starts that learned potentials proposed, and r²SCAN+rVV10, optB88-vdW and RPBE are single points on those structures. optB88-vdW is close kin to rev-vdW-DF2, so their agreement shows little, and RPBE has no dispersion, so it binds large fragments too weakly. A star marks what is adsorbed. Each fragment is alone in its cell on a clean face, where a film that grows is crowded and rough. Energies are electronic, with no zero-point energy unless they say so. The slab is Rh72, with its lowest 36 atoms held, in a cell of 1.07 nm² by 25 Å, with a dipole correction. Its k-mesh is 2×2 shifted for structures and 3×3 for energies, which are extrapolated from a Gaussian smearing of 0.2 eV. Each energy had a search for lower electronic states. rev-vdW-DF2's also tested for a magnet, and the other methods have spin only where it found one. Free molecules and solids were relaxed in rev-vdW-DF2 too, in cells and meshes of their own, and each method has one cutoff for them and the slab. Atoms count as bonded within 1.22 times the sum of their covalent radii plus 0.1 Å, and hollows of different stacking aren't told apart. Wavenumbers are with the slab held still, so by the reduced mass the stretch of a bond to one of its atoms is too low, by up to about half where that atom is much the lighter.", "search": "The learned potential PET-MAD relaxed 112 starts, which were made by docking it at random sites. It then tried 96 changes to the lowest. Another learned potential relaxed 144 more starts. DFT relaxed 6 of the proposed structures.", "known_errors": ["Against 9 binding energies of H, O and small molecules on Ru, Rh and Ir, derived from measurements, the mean absolute error was 0.33 eV (29% of the mean size) in rev-vdW-DF2, 0.49 (43%) in r²SCAN+rVV10, 0.33 (29%) in optB88-vdW and 0.29 (25%) in RPBE. In rev-vdW-DF2, all of them were too strong. RPBE's error is mostly that of NH₃ and two alkanes, which it binds too weakly or not at all. In rev-vdW-DF2, 7 differences between them of over 0.2 eV (0.61 on average) were 25% off, and 100% had the right sign. So rev-vdW-DF2 missed our pass mark (0.2 eV and 25%, with differences under 50% off and 85% right in sign). Trends between faces are barely tested. No measured case had a halogen, a precursor or a large ligand, or was on Mo or a compound.", "In all 26 whole reactions that were checked against tabulated enthalpies (of metal halides, carbonyls and RuO₄), all four methods put the way from the gaseous precursor to the film too far uphill, by a mean 1.6 to 1.9 eV a molecule (47% to 57% of the mean size). Their spread doesn't show this error, and how it's shared among the steps is unknown.", "A random 75 early fragments were searched again, about three times as hard and from another seed. In rev-vdW-DF2 that found a state over 0.1 eV lower (3% of a mean formation energy) in 6 of them, by at most 0.8 eV. The larger ones among them had had about 50 to 65 starts on PET-MAD, where later ones have 112."], "first_starts_that_became_something_else_on_PET-MAD": {"RhO(cyclo[CCHCHCHCH])* + H*": 4, "RhHO(cyclo[CCHCHCHCH])*": 1, "Rh(Cp)* + O*": 1}, "formation_energy_eV": {"reaction": "Rh(solid) + 5 CH4(g) + H2O(g) → RhO(Cp)* + 8.5 H2(g)", "rev-vdW-DF2": 3.87, "r²SCAN+rVV10": 4.26, "optB88-vdW": 3.92, "RPBE": 6.04, "range": "2.17 eV, 48% of their mean size (0.39 eV without RPBE)", "signs": "agree"}, "in_rev-vdW-DF2": {"bonded": "Rh to 5 Rh; C to 1 Rh (×5); O to 2 Rh", "bonds_to_the_slab_Å": {"Rh1–Rh(s)": [2.59, 2.59, 2.61, 2.61, 2.61], "C2–Rh(s)": [2.2], "C4–Rh(s)": [2.2], "C6–Rh(s)": [2.15], "C8–Rh(s)": [2.17], "C10–Rh(s)": [2.15], "O12–Rh(s)": [2.0, 2.0]}, "own_bonds_Å": {"C2–C4": 1.46, "C4–C6": 1.43, "C6–C8": 1.49, "C2–C10": 1.43, "C8–C10": 1.49, "Rh1–O12": 1.99}, "bader_charge_e": -0.69, "bader_charges_e": {"Rh1": 0.28, "C2": -0.08, "C4": -0.08, "C6": -0.09, "C8": -0.11, "C10": -0.09, "O12": -0.77}, "work_function_eV": {"clean": 5.15, "with_it": 4.62}, "d_band_centre_of_the_bonded_atoms_when_clean_eV": -1.71, "largest_move_of_a_slab_atom_Å": 0.23, "wavenumbers_cm-1": "105 111 116 152 158 164 315 320 354 359 376 523 564 574 737 754 761 772 808 866 892 914 959 988 1012 1038 1177 1227 1302 1323 1362 2694 3084 3086 3098 3110", "poses_and_their_eV_above_it_on_the_structures_mesh": [["Rh to 5 Rh; C to 1 Rh (×5); O to 2 Rh", 0.0], ["Rh to 5 Rh; C to 1 Rh (×5); O to 2 Rh", 0.27], ["Rh to 5 Rh; C to 1 Rh (×5); O to 2 Rh", 0.36], ["Rh to 5 Rh; C to 1 Rh (×4); O to 2 Rh", 0.43], ["Rh to 5 Rh; C to 1 Rh (×3); O to 2 Rh", 0.69]], "structure_Å": "Rh1 0.00 0.00 0.78; C2 2.44 4.14 2.13; H3 2.48 5.14 2.56; C4 3.57 3.21 2.13; H5 4.54 3.46 2.56; C6 3.07 1.89 1.89; H7 3.56 0.97 2.22; C8 1.60 1.96 1.67; H9 0.99 1.21 2.23; C10 1.24 3.39 1.89; H11 0.24 3.69 2.22; O12 -1.16 -1.42 1.55; Rh(s) 1.17 -0.75 -1.41; Rh(s) -0.97 1.00 -1.41; Rh(s) 1.44 1.77 -0.49; Rh(s) -2.40 -0.78 0.10; Rh(s) -0.29 -2.50 0.10; Rh(s) 1.77 4.34 0.04; Rh(s) 3.90 2.61 0.04"}, "notes_on_the_results": {"doubts": ["It is 0.36 eV higher in rev-vdW-DF2 in the lowest pose found with no bond past the usual limit."]}, "run_times": ["a search for a fragment's poses with the learned potential PET-MAD (84 atoms): 817 s on 16 vCPUs (AMD EPYC).", "relaxations with a learned potential, and not DFT (84 atoms): 22 s on one shared H100.", "rev-vdW-DF2 relaxation of a slab, 7 runs (72 to 84 atoms): 34 to 579 s each on 16 vCPUs (AMD EPYC, Intel Xeon).", "rev-vdW-DF2 single point on a slab, with a search for lower electronic states, 3 runs (72 to 84 atoms): 25 to 543 s each on 16 vCPUs (AMD EPYC, Intel Xeon).", "r²SCAN+rVV10 single point on a slab, with a search for lower electronic states, 2 runs (72 to 84 atoms): 122 to 176 s each on 16 vCPUs (AMD EPYC).", "optB88-vdW single point on a slab, with a search for lower electronic states, 2 runs (72 to 84 atoms): 38 to 96 s each on 16 vCPUs (AMD EPYC, Intel Xeon).", "RPBE single point on a slab, with a search for lower electronic states, 2 runs (72 to 84 atoms): 29 to 95 s each on 16 vCPUs (AMD EPYC, Intel Xeon).", "rev-vdW-DF2 force constants of an adsorbate by finite differences in the DFT code, 2 runs (84 atoms): 1,135 to 1,301 s each on 16 vCPUs (AMD EPYC)."]}